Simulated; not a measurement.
{"formula": "V5Mo4Ni", "space_group": "P4/mmm", "property": "magnetic moments under pressure", "method": {"name": "r²SCAN, from cells of slightly less and more volume with the shape and atoms relaxed, at 0 K", "program": "dft", "known_error": "In our tests of r²SCAN on three strongly magnetic metals, the net moment's fall with pressure was within 12% of the measured one in two of them, but three times too small in YFe₂, and in 29 crystals whose d ln m/d ln V was 1 or more, another meta-GGA found no magnetic order in half, and typically differed by a factor of two in the rest."}, "notes": ["The remaining notes are on the crystal's structure and ground state.", "r²SCAN can give a metal moments that are too large, or that the real one lacks, and can choose the wrong order."], "caution": "The crystal's structure or ground state is in some doubt; see the notes after the results.", "values": {"log_moment_slope_with_log_volume": 3.95, "hydrostatic_bulk_modulus_GPa": 224}, "structure": {"cell": {"a": 3.053, "c": 14.92}, "sites": [["V", "1a", 0, 0, 0], ["V", "2g", 0, 0, 0.2058], ["V", "2g", 0, 0, 0.4062], ["Mo", "2h", 0.5, 0.5, 0.1023], ["Mo", "2h", 0.5, 0.5, 0.3082], ["Ni", "1d", 0.5, 0.5, 0.5]], "relaxed_in": "r²SCAN", "starting_structure": "a calculated one from the Alexandria database"}, "ground_state": {"method": "r²SCAN", "program": "dft", "energy_above_hull_meV_per_atom": 47, "magnetic_order": "ferromagnetic", "kind_of_order_is_decided_in_this_method": false}, "notes_on_the_results": {"notes": ["With 2% less and more volume (steps of 0.02 in ln V), and the shape and atoms relaxed, in the same magnetic order, the pressure changes by +4.67 and −4.29 GPa, which is a bulk modulus of 224 GPa. Each 1% of volume changes a by 0.32% and c by 0.36%.", "The integral of the spin density's size, which is 0.25 μB per atom, changes by −7.56% when squeezed and by +8.24% when stretched, so d ln m/d ln V is 3.95. The net moment changes by −0.078 and +0.080 μB per formula unit.", "The remaining notes are on the crystal's structure and ground state.", "The magnetic order is undecided, since the lowest states are too close to rank with confidence."]}, "run_times": {"this_property": ["r²SCAN relaxation in a fixed cell, 5 runs (10 atoms, 676 k-points, spin-polarised): from 10 s (1 step) to 37 s (4 steps) on 16 vCPUs, summing to 2.0 min."]}}